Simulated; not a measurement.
{"formula": "SrPd6Ga4", "space_group": "P-6m2", "property": "optical response and colour of a metal", "method": {"name": "r²SCAN", "program": "dft", "known_error": "In our tests on 21 metals, its reflectance near 633 nm missed the measured one by 4 percentage points in the median, but by 19 to 28 in copper, TiN and AuAl₂, and in an earlier test by 38 in VN."}, "notes": ["The spectrum is that of independent particles, without local fields or spin–orbit coupling. The free electrons' damping isn't calculated, but taken as 0.1 eV. The transitions between bands are smeared by 0.1 eV, and their lifetimes, which would smooth peaks and dips, are left out.", "A reflectance is a flat surface's at normal incidence, and the colour is that of its mirror reflection in daylight. They and ε are means over polarisations. The film is free-standing and has that mean ε, and the sunlight is AM1.5G. The sphere is far smaller than the wavelength, and a value for a range is a mean over photon energy.", "The lowest plasmon is taken as the first energy at which ε₁ rises through zero with an ε₂ under 2, or under 5 if that zero is sharp. The strongest peak of energy loss can lie far higher. Over 8 eV ε₁ often grazes zero, so the plasmon can be many eV wide, and another zero could have counted. Its energy hasn't been tested against measurement."], "structure": {"cell": {"a": 7.307, "c": 3.971}, "sites": [["Sr", "1a", 0, 0, 0], ["Pd", "3j", 0.5328, 0.4672, 0], ["Pd", "3k", 0.2016, 0.7984, 0.5], ["Ga", "1c", "1/3", "2/3", 0], ["Ga", "3k", 0.7973, 0.2027, 0.5]], "relaxed_in": "r²SCAN", "starting_structure": "a calculated one from the Alexandria database"}, "values": {"unscreened_plasma_energy_of_free_electrons_eV": 3.95, "polarisation_of_plasmon_and_onset": "none, as they are those of the mean ε", "lowest_plasmon_eV": 11.76, "interband_onset_eV": null, "reflectance_percent": {"450 nm": 52, "550 nm": 53, "633 nm": 58, "650 nm": 59}, "permittivity_at_633_nm": {"ε1": -5.2, "ε2": 16}, "interband_ε2": {"0.5 eV": 67, "0.75 eV": 53, "1 eV": 29, "1.25 eV": 34, "1.5 eV": 25, "2 eV": 15, "3 eV": 11, "5 eV": 5.4}, "plasmonic_quality_−ε1/ε2_at_633_nm": 0.33, "colour_CIELAB": {"L*": 78, "a*": 1, "b*": 2, "C*": 2}, "sunlight_absorbed_by_an_opaque_piece_percent": 39, "daylight_through_a_10_nm_film_percent": 28, "width_of_hyperbolic_range_eV": 0.0, "absorption_of_a_small_sphere_in_water_um2_per_um3": {"400 to 700 nm": 19, "700 to 1350 nm": 5.1}, "mean_interband_ε2_from_800_to_2500_nm": 41}, "ground_state": {"method": "r²SCAN", "program": "dft", "energy_above_hull_meV_per_atom": 0, "magnetic_order": "none"}, "notes_on_the_results": {"notes": ["The free electrons' plasma energy is 3.95 eV (3.9 across c and 4.0 along c). The mean ε₁ first rises through zero at 6.69 eV, but with an ε₂ of 3.4 that is too damped to count as a plasmon. With such a loss a zero counts only if its width is under a fifth of its energy, and this one's width is 2.77 eV. The lowest zero that is sharp, or has little loss, is the plasmon at 11.76 eV.", "The mean ε₂ of the transitions between bands is already over 1 at 0.3 eV, the lowest energy that is looked at, so no onset is given. A clear window, in which it stays under 1 just above the plasmon, is looked for only where the plasmon lies under 5 eV.", "The absorption of a small sphere of it in water has no strong, clear peak between 0.5 and 5 eV, but rises to 75 μm² per μm³ by 5 eV. The sphere's plasmon needs ε₁ near −3.5 and a small ε₂.", "From 6.64 eV to 6.80 eV, ε₁ is negative for one polarisation and positive for another. But to count as hyperbolic it has to be larger in size than ε₂ in both, and no such range is 0.05 eV wide. Within that stretch it comes nearest at 6.72 eV, where ε is 0.22 + 3.6i across c and −0.19 + 3.1i along c."]}, "run_times": {"this_property": ["r²SCAN single point with independent-particle optics (11 atoms, 396 k-points, 178 bands, k·p interpolation between the k-points): 4.2 min on 4 vCPUs (AMD EPYC)."]}}